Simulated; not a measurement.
{"formula": "BaTa6O16", "space_group": "Amm2", "property": "surface energy and band edges", "of": {"face": "(0 0 1)", "terminations": ["O, with 2 O at 0.39 Å beneath it as cut", "TaO, with 2 O at 0.64 Å beneath it as cut"]}, "method": {"name": "r²SCAN on a slab", "program": "dft"}, "notes": ["The cut breaks 10.0 Ba–O (2.68 to 2.89 Å) and 10.0 Ta–O (2.10 to 2.12 Å) bonds per nm², for the two new faces together.", "The slab's two sides differ, so its energy and stress are their means, and any pair of numbers is in the order of the terminations.", "The slab is bare and stoichiometric. A learned potential (PET-OMat) chose its cut.", "The values leave out spin–orbit coupling.", "The remaining notes are on the crystal's structure and ground state.", "The gap in r²SCAN is typically 20 to 30% too narrow, by our tests."], "caution": "Some of these results are doubtful; see the notes after them.", "structure": {"cell": {"a": 3.882, "b": 10.283, "c": 15.124}, "sites": [["Ba", "2a", 0, 0, -0.0001], ["Ta", "2b", 0.5, 0, 0.1943], ["Ta", "2b", 0.5, 0, 0.4074], ["Ta", "4e", 0.5, 0.1852, 0.5848], ["Ta", "4e", 0.5, 0.1858, 0.8334], ["O", "2a", 0, 0, 0.1856], ["O", "2a", 0, 0, 0.4032], ["O", "2b", 0.5, 0, 0.5427], ["O", "2b", 0.5, 0, 0.8777], ["O", "4d", 0, 0.1763, 0.8515], ["O", "4d", 0, 0.1908, 0.5812], ["O", "4e", 0.5, 0.1225, 0.2944], ["O", "4e", 0.5, 0.1269, 0.0951], ["O", "4e", 0.5, 0.1504, 0.7112], ["O", "4e", 0.5, 0.1983, 0.4473]], "relaxed_in": "r²SCAN", "starting_structure": "a calculated one from the Materials Project", "slab": {"atoms": 69, "thickness_A": 22.7, "surface_cell": {"a": 3.88, "b": 10.28, "gamma": 90.0}}}, "values": {"mean_surface_energy_J_per_m2": null, "ionisation_energy_eV": null, "electron_affinity_eV": null}, "ground_state": {"method": "r²SCAN", "program": "dft", "energy_above_hull_meV_per_atom": 7, "magnetic_order": "none"}, "notes_on_the_results": {"notes": ["As cut, the slab has an electric field inside, from a polar cut or from charge that passes between its sides, and it wasn't relaxed. Another termination of this face needn't have one. Such a field tilts a slab's levels, and makes its energy depend on its thickness. So its figures are unreliable, and none is given as a value."], "on_the_method": {"known_error": "None applies, since it gives no value."}}, "run_times": {"this_property": ["The learned potential PET-OMat, first guess at the structure, which DFT may not use (23 atoms): 10 s on 4 vCPUs (Intel Xeon).", "The learned potential PET-OMat, screening and relaxations of candidate slabs, 5 runs (at most 128 atoms): from 2.2 min (1 face) to 12 min (12 faces) on 16 vCPUs, summing to 26 min.", "r²SCAN single point, 22 runs: from 34 s (69 atoms, 12 k-points, cell with vacuum) to 11 min (115 atoms, 56 k-points, cell with vacuum) on 16 vCPUs (AMD EPYC), summing to 62 min.", "r²SCAN single point, 7 runs: from 22 s (23 atoms, 60 k-points) to 59 s (23 atoms, 128 k-points) on 4 vCPUs (AMD EPYC), summing to 4.0 min.", "r²SCAN relaxation in a fixed cell, 2 runs (5 k-points, cell with vacuum): 56 s (69 atoms, 9 steps) and 2.6 min (115 atoms, 10 steps) on 16 vCPUs (AMD EPYC).", "r²SCAN single point with band energies (115 atoms, 16 k-points, bands at 21 k-points, cell with vacuum): 4.5 min on 16 vCPUs (AMD EPYC).", "r²SCAN single point with band energies, 2 runs (23 atoms, bands at 1 k-point): 19 s (32 k-points) and 29 s (54 k-points) on 4 vCPUs (AMD EPYC).", "HSE06 single point with band energies (23 atoms, 54 k-points, bands at 3 k-points): 48 s on 16 vCPUs (AMD EPYC).", "Together these used 26 vCPU-hours.", "These runs were for 7 cuts of its faces together."]}}